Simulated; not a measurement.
{"material": "amorphous SiO₂/largely crystalline HfO₂ with an oxide layer of 50% Ge and 50% Ti", "family": "dipole layers between amorphous silica and largely crystalline hafnia", "design": {"dopant": "Ge", "codopant": "Ti", "share": 50}, "added_cations_1e14_per_cm2": {"Ge": 3.63, "Ti": 3.63}, "method": "Learned potentials made this structure. NEP89 quenched the two films, and PET-MAD relaxed them, and then, with every mass set to 25 u, melted the middle of the stack at 5000 K, held it at 3200 K for 4.5 ps, cooled it to 1400 K in 9 ps and then to 100 K, and relaxed it. r²SCAN at 500 eV (PAW, Γ point, dipole correction) then relaxed it for up to 12 steps, towards 0.12 eV/Å. Atoms tagged 0 stayed where the potentials put them, and those tagged 2 moved as one body. The undoped stacks' and crystalline oxides' values were calculated beforehand in the DFT code, with the same PAW files. A threshold shift is the vacuum step of a blank, which is the same stack with a layer of HfO₂, less this stack's.", "check_against_measurements": "This method missed its check: for six elements, differences between mean shifts were 0.32 V off, where 0.25 was allowed and predicting no change gives 0.44. That supports a large change's direction, and not its size. The other quantities are unchecked. No measured shift was compared for Ge. Measured with Ti alone, in other stacks: about +0.25 V for 1 nm of its oxide (Maeng et al., Applied Physics Letters 96, 082905, 2010).", "limits": "There is no silicon channel, gate metal or fixed charge, and the layer was put at the interface by hand. The potentials have no explicit long-range electrostatics. PET-MAD's energies favour large dipoles more than r²SCAN's do, so it probably exaggerates differences between layers. The slab's free faces can set its gap. The melt's height is fixed by an assumed volume for each oxide, which the added thickness mostly repeats.", "note": "This is one small glass. Its step scatters from glass to glass by 0.6 to 1.2 V, depending on the layer, so only the mean of many is a prediction. A state's shares are as the DFT code divides it among the atoms, and another division would give other shares.", "zero_of_the_shifts": "The blank only adds HfO₂ to HfO₂, which should shift nothing, yet its vacuum step lies 0.26 ± 0.05 V from that of the stack with no layer, for an unknown cause. So the zero of these shifts is unsure by about that much, and those from the blank were mostly more negative than the measured ones. This layer's mean shift is negative from the blank and positive from the stack with no layer, so the calculation doesn't show which way it moves a threshold.", "threshold_shift_of_all_cells_V": {"mean": -0.12, "standard_error": 0.07, "cells": 124, "mean_from_the_stack_with_no_layer": 0.134}, "r2SCAN": {"vacuum_step_hafnia_less_silica_eV": -0.971, "slab_gap_eV": 3.828, "highest_filled_state_shares": {"O": 0.95, "Si": 0.0, "Hf": 0.05, "Ti": 0.0, "Ge": 0.0}, "lowest_empty_state_shares": {"O": 0.25, "Si": 0.01, "Hf": 0.04, "Ti": 0.66, "Ge": 0.04}, "threshold_shift_V": -0.852, "largest_force_left_eV_per_angstrom": 0.12, "dopants": {"Ge": {"effective_coordination_number": 3.94, "oxygen_bond_angstrom": 1.755, "share_of_its_oxygens_on_Si": 0.2, "share_of_its_oxygens_on_Hf": 0.4}, "Ti": {"effective_coordination_number": 3.94, "oxygen_bond_angstrom": 1.834, "share_of_its_oxygens_on_Si": 0.2, "share_of_its_oxygens_on_Hf": 0.33}}, "Si_O_Si_bridges": 42, "oxygens_on_one_Si": 12, "O_O_bonds": 0}, "structure_from_the_learned_potentials": {"cell_angstrom": [10.5, 10.5, 29.0], "elements": "O O Si O O O O O O Si Si Si Si O O Si O Si O O O Si Si O O Si O O Si O O O O Si O Si Si O O Si O O O O O O O O Si O O O Si O O O O Si Si Si Si O Si Si O O O O O Si O O Hf O O Hf O Hf Hf O O O Hf Hf O O Hf O Hf O Hf O O O Hf O Hf O O O O O Hf O O O O O O O O O O O O O O O O Hf O O Hf Hf O O O Hf O O Hf Hf O O O Hf O O Hf Hf O Hf Hf Hf Ti Ge Ge O O Ti O Ge O O Ti O O O O O Ti O O Ge O O O O", "tags": "110010010100100011101110111010101001111001101001011001010110000100111010212121212121211122222212111112212222111211112111111211222211222212212122111111111111111111111111", "positions_angstrom": [[2.589, 2.144, 12.64], [4.521, 8.645, 9.895], [0.344, 5.976, 6.194], [9.718, 9.804, 5.383], [3.97, 2.846, 10.373], [4.152, 6.838, 7.881], [7.251, 0.693, 5.267], [8.543, 4.209, 11.625], [0.529, 8.757, 7.502], [9.426, 8.295, 11.126], [0.458, 9.596, 8.874], [3.5, 6.407, 6.454], [6.969, 5.467, 14.712], [6.832, 5.11, 6.744], [0.654, 3.058, 7.926], [5.507, 4.121, 6.613], [7.012, 10.405, 9.744], [3.066, 2.697, 17.58], [8.046, 5.123, 9.228], [6.113, 8.684, 7.887], [1.408, 2.115, 10.384], [5.143, 3.727, 9.731], [8.694, 5.653, 12.306], [4.323, 5.068, 5.997], [0.384, 8.34, 11.904], [1.861, 8.3, 11.183], [8.043, 4.304, 15.075], [5.189, 3.599, 8.121], [0.319, 2.114, 9.207], [5.562, 2.706, 5.741], [10.008, 5.628, 13.263], [8.28, 10.356, 7.47], [8.136, 8.994, 11.778], [6.818, 10.139, 8.154], [4.544, 0.043, 5.351], [2.879, 1.887, 11.058], [5.211, 4.005, 16.459], [7.076, 6.713, 15.809], [9.653, 9.018, 9.684], [5.759, 1.071, 5.904], [3.595, 9.379, 7.501], [7.349, 5.972, 13.222], [6.624, 3.204, 10.199], [9.48, 6.137, 7.124], [2.318, 6.856, 10.634], [8.721, 3.647, 7.475], [3.735, 7.748, 5.492], [1.69, 9.219, 9.853], [0.486, 8.895, 5.867], [9.34, 2.592, 9.773], [8.981, 6.739, 11.151], [1.92, 6.02, 6.672], [4.563, 8.34, 8.305], [8.017, 0.982, 12.05], [1.916, 9.595, 5.423], [4.66, 5.21, 10.263], [0.292, 7.362, 5.298], [4.274, 9.618, 11.18], [7.208, 10.267, 11.361], [8.717, 0.44, 5.999], [3.476, 9.358, 5.873], [0.119, 4.393, 5.716], [10.071, 3.192, 6.71], [8.171, 3.723, 10.125], [9.642, 1.796, 5.997], [0.574, 0.648, 8.498], [3.119, 8.862, 12.081], [3.54, 0.468, 10.74], [5.684, 9.947, 11.918], [8.234, 5.179, 7.612], [10.156, 3.301, 19.721], [5.866, 0.78, 7.5], [6.651, 5.891, 22.206], [8.298, 2.982, 18.016], [4.902, 7.005, 21.915], [9.265, 4.245, 16.551], [6.65, 4.518, 23.678], [6.592, 1.694, 18.507], [1.404, 3.228, 23.306], [6.635, 5.712, 20.007], [3.153, 4.518, 23.677], [10.275, 2.735, 13.456], [8.402, 8.478, 23.302], [4.866, 9.549, 19.522], [1.405, 9.733, 21.719], [2.521, 8.693, 17.08], [8.441, 4.383, 19.66], [10.23, 0.508, 20.115], [3.151, 5.891, 22.204], [3.152, 9.768, 23.678], [10.152, 0.645, 22.202], [10.152, 4.521, 23.679], [3.152, 2.078, 23.733], [6.652, 7.327, 23.731], [0.911, 0.782, 15.844], [1.404, 4.482, 21.722], [1.313, 4.775, 19.577], [10.091, 5.712, 20.126], [5.854, 2.5, 16.61], [0.677, 0.2, 17.747], [5.475, 0.077, 17.729], [8.4, 4.483, 21.723], [8.402, 3.227, 23.306], [10.4, 2.561, 16.57], [10.152, 2.079, 23.73], [3.151, 7.327, 23.729], [4.902, 1.756, 21.916], [10.152, 7.33, 23.73], [7.074, 1.553, 14.506], [1.777, 3.102, 18.477], [4.325, 2.63, 18.716], [8.4, 9.732, 21.718], [1.864, 7.25, 14.184], [9.653, 0.527, 14.792], [4.824, 7.582, 18.186], [3.208, 0.259, 20.007], [8.402, 7.007, 21.914], [3.257, 5.278, 20.102], [6.671, 3.148, 19.924], [5.802, 0.458, 15.649], [2.937, 8.305, 19.627], [6.415, 0.422, 20.096], [8.524, 9.408, 19.537], [6.652, 0.642, 22.206], [10.268, 8.525, 19.488], [5.676, 4.951, 17.733], [10.151, 9.771, 23.672], [1.403, 8.478, 23.302], [4.902, 9.729, 21.721], [1.404, 1.759, 21.915], [6.742, 6.831, 18.244], [1.377, 9.699, 19.528], [4.903, 4.48, 21.72], [6.653, 2.077, 23.732], [6.653, 9.768, 23.677], [4.902, 8.475, 23.304], [8.146, 8.258, 17.616], [8.402, 1.758, 21.914], [3.152, 0.642, 22.206], [9.994, 1.759, 18.472], [1.402, 7.007, 21.914], [5.004, 4.314, 19.665], [10.151, 5.893, 22.206], [4.903, 3.226, 23.304], [8.697, 1.552, 13.704], [3.264, 5.546, 11.292], [3.132, 5.923, 14.35], [1.884, 4.493, 11.58], [4.322, 9.893, 14.964], [0.142, 6.703, 14.583], [6.743, 8.37, 19.652], [3.042, 7.347, 18.106], [2.722, 1.531, 16.532], [4.027, 5.909, 12.84], [1.368, 3.495, 13.026], [8.325, 0.524, 18.3], [7.07, 9.529, 15.385], [3.856, 6.89, 15.586], [2.1, 4.501, 14.388], [1.632, 9.805, 14.816], [2.984, 8.723, 15.274], [3.607, 3.931, 16.623], [0.004, 5.691, 16.024], [8.061, 8.252, 15.862], [5.541, 4.738, 15.031], [1.876, 6.08, 18.117], [8.401, 5.507, 17.964], [9.459, 8.04, 14.883]]}, "structure_after_r2SCAN": {"cell_angstrom": [10.5, 10.5, 29.0], "elements": "O O Si O O O O O O Si Si Si Si O O Si O Si O O O Si Si O O Si O O Si O O O O Si O Si Si O O Si O O O O O O O O Si O O O Si O O O O Si Si Si Si O Si Si O O O O O Si O O Hf O O Hf O Hf Hf O O O Hf Hf O O Hf O Hf O Hf O O O Hf O Hf O O O O O Hf O O O O O O O O O O O O O O O O Hf O O Hf Hf O O O Hf O O Hf Hf O O O Hf O O Hf Hf O Hf Hf Hf Ti Ge Ge O O Ti O Ge O O Ti O O O O O Ti O O Ge O O O O", "tags": "110010010100100011101110111010101001111001101001011001010110000100111010212121212121211122222212111112212222111211112111111211222211222212212122111111111111111111111111", "positions_angstrom": [[2.643, 2.1, 12.615], [4.538, 8.634, 9.895], [0.344, 5.976, 6.194], [9.718, 9.804, 5.383], [4.04, 2.88, 10.415], [4.152, 6.838, 7.881], [7.251, 0.693, 5.267], [8.578, 4.248, 11.613], [0.529, 8.757, 7.502], [9.467, 8.329, 11.132], [0.458, 9.596, 8.874], [3.5, 6.407, 6.454], [7.157, 5.553, 14.673], [6.832, 5.11, 6.744], [0.654, 3.058, 7.926], [5.507, 4.121, 6.613], [7.032, 10.4, 9.737], [3.339, 2.686, 17.502], [8.065, 5.134, 9.225], [6.113, 8.684, 7.887], [1.47, 2.123, 10.351], [5.196, 3.742, 9.725], [8.818, 5.695, 12.26], [4.323, 5.068, 5.997], [0.423, 8.395, 11.916], [1.898, 8.341, 11.186], [8.25, 4.415, 15.031], [5.189, 3.599, 8.121], [0.35, 2.115, 9.205], [5.562, 2.706, 5.741], [10.163, 5.674, 13.172], [8.28, 10.356, 7.47], [8.163, 8.994, 11.792], [6.818, 10.139, 8.154], [4.544, 0.043, 5.351], [2.939, 1.89, 11.025], [5.453, 4.032, 16.381], [7.249, 6.805, 15.759], [9.66, 9.059, 9.696], [5.759, 1.071, 5.904], [3.595, 9.379, 7.501], [7.511, 6.08, 13.192], [6.672, 3.202, 10.182], [9.48, 6.137, 7.124], [2.354, 6.887, 10.662], [8.721, 3.647, 7.475], [3.735, 7.748, 5.492], [1.703, 9.22, 9.837], [0.486, 8.895, 5.867], [9.388, 2.612, 9.788], [9.077, 6.765, 11.085], [1.92, 6.02, 6.672], [4.563, 8.34, 8.305], [8.096, 0.992, 11.994], [1.916, 9.595, 5.423], [4.74, 5.246, 10.203], [0.292, 7.362, 5.298], [4.323, 9.643, 11.156], [7.255, 10.278, 11.351], [8.717, 0.44, 5.999], [3.476, 9.358, 5.873], [0.119, 4.393, 5.716], [10.071, 3.192, 6.71], [8.211, 3.735, 10.123], [9.642, 1.796, 5.997], [0.574, 0.648, 8.498], [3.156, 8.928, 12.068], [3.607, 0.484, 10.658], [5.725, 9.98, 11.905], [8.234, 5.179, 7.612], [10.434, 3.326, 19.615], [5.866, 0.78, 7.5], [6.941, 5.908, 22.099], [8.584, 3.008, 17.916], [5.193, 7.021, 21.808], [9.526, 4.276, 16.442], [6.94, 4.535, 23.571], [6.89, 1.718, 18.418], [1.694, 3.244, 23.199], [6.914, 5.729, 19.904], [3.443, 4.535, 23.57], [10.378, 2.82, 13.395], [8.693, 8.494, 23.195], [5.136, 9.558, 19.422], [1.695, 9.749, 21.612], [2.773, 8.704, 17.002], [8.721, 4.413, 19.551], [10.531, 0.54, 20.002], [3.441, 5.908, 22.096], [3.442, 9.785, 23.571], [10.442, 0.661, 22.095], [10.442, 4.537, 23.572], [3.443, 2.094, 23.625], [6.943, 7.344, 23.624], [1.176, 0.812, 15.739], [1.694, 4.499, 21.615], [1.592, 4.78, 19.472], [10.381, 5.729, 20.007], [6.114, 2.539, 16.534], [0.939, 0.207, 17.62], [5.738, 0.106, 17.633], [8.691, 4.499, 21.616], [8.693, 3.244, 23.198], [10.675, 2.586, 16.454], [10.443, 2.096, 23.623], [3.442, 7.344, 23.621], [5.193, 1.772, 21.808], [10.443, 7.347, 23.623], [7.313, 1.615, 14.478], [2.047, 3.083, 18.394], [4.594, 2.649, 18.635], [8.691, 9.749, 21.611], [2.054, 7.245, 14.09], [9.897, 0.547, 14.695], [5.095, 7.623, 18.084], [3.492, 0.266, 19.891], [8.692, 7.023, 21.807], [3.54, 5.296, 19.994], [6.952, 3.168, 19.822], [5.974, 0.503, 15.584], [3.196, 8.297, 19.538], [6.712, 0.428, 19.987], [8.787, 9.437, 19.441], [6.942, 0.658, 22.098], [10.529, 8.553, 19.406], [5.924, 4.984, 17.642], [10.442, 9.787, 23.564], [1.694, 8.494, 23.195], [5.192, 9.746, 21.614], [1.694, 1.776, 21.808], [7.006, 6.861, 18.155], [1.645, 9.704, 19.417], [5.193, 4.497, 21.613], [6.943, 2.094, 23.624], [6.943, 9.785, 23.57], [5.193, 8.492, 23.197], [8.416, 8.302, 17.53], [8.692, 1.775, 21.807], [3.442, 0.658, 22.099], [10.279, 1.785, 18.362], [1.692, 7.024, 21.806], [5.281, 4.33, 19.572], [10.442, 5.909, 22.099], [5.193, 3.243, 23.197], [8.884, 1.545, 13.634], [3.365, 5.595, 11.245], [3.308, 5.927, 14.282], [2.032, 4.487, 11.524], [4.55, 9.894, 14.859], [0.318, 6.756, 14.481], [7.016, 8.382, 19.568], [3.315, 7.352, 18.011], [3.027, 1.505, 16.453], [4.18, 5.941, 12.763], [1.498, 3.522, 12.979], [8.61, 0.551, 18.199], [7.275, 9.603, 15.318], [4.062, 6.896, 15.497], [2.311, 4.48, 14.324], [1.851, 9.788, 14.749], [3.215, 8.727, 15.19], [3.853, 3.924, 16.538], [0.249, 5.725, 15.91], [8.268, 8.328, 15.789], [5.75, 4.78, 14.956], [2.179, 6.057, 17.989], [8.665, 5.531, 17.846], [9.64, 8.093, 14.785]]}, "run_times": ["melt and quench of 2 cells with the learned potential PET-MAD, 64 runs (168 atoms): 2,103 to 5,665 s each on 4 vCPUs (AMD EPYC, Intel Xeon).", "r²SCAN relaxation, 126 runs (168 atoms): 106 to 608 s each on 16 vCPUs (AMD EPYC, Intel Xeon).", "HSE06 single point, 4 runs (168 atoms): 455 to 755 s each on 16 vCPUs (AMD EPYC)."]}